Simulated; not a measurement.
{"formula": "NiFe2Te2", "space_group": "Ibam", "property": "magnetic ground state among collinear orders", "method": {"name": "r²SCAN+rVV10", "program": "dft", "known_error": "On metals of V to Ni other than oxides and halides in our tests, it told rightly whether a magnet has a net moment or is an antiferromagnet in 82 of 96, made strong magnets' net moments 14% too large on average, and gave moments to 13 of 22 that have no magnetic order. Its competing phases and elements may have used any of our builds. Put on one zero, their energies agreed within 0.13 meV per atom in nine of ten, but about one magnetic run in fifty ended in another state."}, "notes": ["The moments are spins alone, and a site's is that within a sphere whose radius is about 0.4 of its atom's shortest bond.", "The values with spin–orbit coupling rest on a further run, with no atom moved and the spins started along c. All the others leave it out.", "Plain r²SCAN's moments in the antiferromagnetic metals that we tested were about right where the measured ones are large, but 1 to 2 μB too high where those are about 2 μB or less. Plain r²SCAN also gives moments, small or large, to many metals that have no magnetic order."], "caution": "Some of these results are doubtful; see the notes after them.", "structure": {"cell": {"a": 6.13, "b": 14.004, "c": 4.703}, "sites": [["Ni", "4a", 0, 0, 0.25], ["Fe", "8j", 0.1477, 0.4429, 0], ["Te", "8j", 0.2368, 0.1335, 0]], "relaxed_in": "r²SCAN+rVV10", "starting_structure": "a calculated one from the Alexandria database"}, "values": {"magnetic_order": "antiferromagnetic", "kind_of_order_is_decided_in_this_method": true, "net_moment_μB_per_formula_unit": 0.0, "site_moments_μB": {"Ni": [0.6, -0.6, 0.0], "Fe": [3.0, -3.0], "Te": [0.04, -0.04]}, "with_spin_orbit": {"sizes_of_spin_moments_μB": {"Ni": {"from": 0.0, "to": 0.6}, "Fe": 3.0}}, "without_it_on_the_same_k_points": {"sizes_of_spin_moments_μB": {"Ni": {"from": 0.0, "to": 0.6}, "Fe": 3.0}}, "list_of_orders": [{"order": "the ground state's order (spins opposed in half of the Fe–Fe pairs at 2.83 Å, none of the Fe–Ni pairs at 4.18 Å, all at 4.21 Å, none of the Fe–Fe pairs at 4.58 Å and 1/4 at 6.09 Å)", "energy_meV_per_magnetic_atom": -41}, {"order": "spins opposed in none of the Fe–Fe pairs at 2.83 Å, all at 4.58 Å and 3/4 at 6.09 Å (no moment on Ni)", "energy_meV_per_magnetic_atom": -16.5}, {"order": "spins opposed in none of the Fe–Fe pairs at 2.83 Å, none of the Fe–Ni pairs at 4.18 Å, none at 4.21 Å, none of the Fe–Fe pairs at 4.58 Å and half at 6.09 Å (0.6 μB on Ni)", "energy_meV_per_magnetic_atom": -2.4}, {"order": "parallel spins (0.6 μB on Ni)", "energy_meV_per_magnetic_atom": 0}]}, "ground_state": {"method": "r²SCAN+rVV10", "program": "dft", "energy_above_hull_meV_per_atom": 62}, "notes_on_the_results": {"notes": ["By their coarse meshes of k-points, the list's energies can be several meV off.", "Spins are parallel out to 2.59 Å, and opposed in half of the Fe–Fe pairs at 2.84 Å and in half at 2.97 Å.", "This is the lowest state found from 20 collinear starts. The list's distances and energies, per magnetic atom, are from rougher runs with fewer k-points, on the structure relaxed from parallel spins. With the two compared states relaxed and with the full k-points, this state lies 56 meV per magnetic atom below parallel spins. The list leaves out further states, from −2.1 up. The atoms that count as magnetic here are half of the Ni and all of the Fe.", "In its magnetic order, a distortion shifts atoms by up to 0.07 Å, which is averaged out in the structure that is given.", "The ground state's bands, in r²SCAN+rVV10, touch or overlap only slightly, and that functional can close a real gap."]}}